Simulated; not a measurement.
{"formula": "Mg2TiO4", "space_group": "Fd-3m", "property": "point defect", "of": {"defect": "Li on Mg's site"}, "method": {"name": "HSE06 supercell at one k-point, with the atoms held where r²SCAN left them after a search in PBEsol, and corrected for its size", "program": "VASP 6.6.1, with our DFT code for the band gap and the permittivities, and pydefect 0.10.1 for the correction", "known_error": "Only two deep acceptors' levels were checked, which were 0.06 and 0.13 eV deeper than measured; it binds localised holes less deeply than our study in r²SCAN, by up to 2 eV in the widest gaps."}, "notes": ["Only the nearest neighbours are listed, so longer bonds may be left out.", "In such a compound of Ti, HSE06's gap may be too wide as well as too narrow, and the levels' depths err with it.", "The remaining notes are on the crystal's structure and ground state.", "In a wide-gap oxide of Ti, V, Nb, Ta, Mo or W, the gap in r²SCAN is typically 0 to 15% below the measured edge of absorption, by our tests."], "values": {"host_band_gap_eV": 6.3, "stable_charges": [0, -1], "further_charges_may_be_stable": true, "transition_levels": [{"charges": "0/-1", "above_valence_band_eV": 0.93, "below_conduction_band_eV": 5.37}]}, "structure": {"origin_choice": 2, "cell": {"a": 8.378}, "sites": [["Mg", "16c", 0, 0, 0], ["Ti", "8b", 0.375, 0.375, 0.375], ["O", "32e", 0.2482, 0.2482, 0.2482]], "relaxed_in": "r²SCAN", "starting_structure": "a calculated one from the Open Quantum Materials Database"}, "ground_state": {"method": "r²SCAN", "program": "our DFT code", "energy_above_hull_meV_per_atom": 0, "magnetic_order": "none"}, "notes_on_the_results": {"notes": ["Charges from +3 to −1 were calculated, in a supercell of 84 atoms whose images lie 10.3 Å apart. There, at one mean-value k-point, away from Γ, VASP relaxed 17 defect structures with PBEsol, and then, with r²SCAN, the best at each charge that the defect held. A relaxation stops, often at its first step in the second functional, once it is predicted to gain under 4 meV more in the first or 8 meV in the second, and that gain is counted. One that runs out of steps may have up to 50 meV left. The size correction (after Kumagai and Oba) uses a static permittivity of 9.6.", "VASP then ran HSE06 on three of the defect's structures and on the perfect cell, with the atoms held. Those are the states that were stable in r²SCAN or might become so, and the hybrid hasn't tested any other charge. The valence-band top is the perfect cell's highest level, moved by r²SCAN's step from its k-point to the true top, and the gap of 6.3 eV is HSE06's by our DFT code.", "As the Fermi level rises through the gap, the defect's charge goes from 0 to −1. (0/−1) lies 0.93 eV above the valence-band top and 5.37 eV below the conduction-band bottom. No positive state was found to be stable in the gap (but no starting structure put a second hole into the first one's distortion).", "Counting from the valence-band top, the study from r²SCAN's energies, in the same gap, has (0/−1) at 1.31 eV. That study's energy at a charge of 0 isn't plain r²SCAN's, whose self-interaction tends to spread a carrier. The trapped hole's energy is taken from its orbital, as calculated in the same structure without that carrier.", "At a charge of −1, it has 6 O at 2.11 to 2.14 Å, where Mg had 6 O at 2.08 Å. At a charge of 0, with one unpaired electron and 70% of the atoms' spin on one O, it has 6 O at 1.97 to 2.34 Å, where Mg had 6 O at 2.08 Å.", "With self-interaction taken out, the study in r²SCAN traps a hole 1.31 eV from the valence-band top, at a charge of 0. Methods can differ by half an eV or more on such a carrier, even on one structure."]}, "run_times": {"this_property": ["Our DFT code, r²SCAN single point (14 atoms, 4×4×4 k-mesh): 5 s on 4 vCPUs (AMD EPYC).", "Our DFT code, HSE06 single point with band energies (14 atoms, 4×4×4 k-mesh, bands at 1 k-point): 31 s on 16 vCPUs (AMD EPYC).", "Our DFT code, r²SCAN single point with band energies (14 atoms, 5×5×5 k-mesh, bands at 4 k-points): 9 s on 4 vCPUs (AMD EPYC).", "Our DFT code, r²SCAN DFPT Γ-point phonons, permittivity and Born charges with their ground state (14 atoms, 4×4×4 k-mesh, further k-points of its own for the field's response): 22 s on 16 vCPUs (AMD EPYC).", "pydefect, finite-size charge corrections, 25 runs: 2 to 4 s each on 4 vCPUs (AMD EPYC), summing to 68 s.", "Its runs, timed or not, include those on the perfect crystal, and the semilocal search for the defect's structures."]}}